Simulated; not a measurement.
{"formula": "Ti3NiIr2In2Ga", "space_group": "Amm2", "property": "plasma frequency and Fermi velocity", "method": {"name": "r²SCAN", "program": "The DFT code and BoltzTraP2 26.3.1", "known_error": "In our tests on 28 metals, its plasma frequencies missed the measured ones by 13% in the median and were mostly too high, most of all in the magnets Fe and FeSn, at 1.7 and 2.6 times the measured."}, "notes": ["BoltzTraP2 interpolated the bands from 243 irreducible k-points. The sums over the Fermi surface are at 300 K, without spin–orbit coupling. The plasma frequency is Drude's, unscreened. All electrons are taken to have one mean free path λ, which isn't calculated. Correlations that make electrons heavier are left out."], "structure": {"cell": {"a": 3.057, "b": 12.639, "c": 7.386}, "sites": [["Ti", "2a", 0, 0, 0], ["Ti", "4d", 0, 0.1912, 0.389], ["Ni", "2a", 0, 0, 0.5569], ["Ir", "4e", 0.5, 0.1652, 0.0962], ["In", "4e", 0.5, 0.1304, 0.7256], ["Ga", "2b", 0.5, 0, 0.3132]], "relaxed_in": "r²SCAN", "starting_structure": "a calculated one from the Open Quantum Materials Database"}, "values": {"plasma_frequency_eV": 1.49, "rms_fermi_velocity_1e5_m_per_s": 2.61, "resistivity_times_mean_free_path_1e-16_ohm_m2": 59.3, "lowest_plasma_frequency_eV": 1.0, "highest_plasma_frequency_eV": 2.08, "resistivity_times_mean_free_path_along_best_axis_1e-16_ohm_m2": 32.1, "resistivity_times_mean_free_path_along_worst_axis_1e-16_ohm_m2": 119}, "ground_state": {"method": "r²SCAN", "program": "dft", "energy_above_hull_meV_per_atom": 16, "magnetic_order": "none"}, "notes_on_the_results": {"notes": ["The plasma frequency is 2.08 eV along a, 1.15 along c and 1.00 along b, with a root mean square of 1.49. On their own k-mesh, these sums have 0.20 states per eV and atom at the Fermi level.", "The resistivity times λ is 32.1 × 10⁻¹⁶ Ω m² along a, 91.1 along c and 119 along b, with a harmonic mean of 59.3."]}, "run_times": {"this_property": ["r²SCAN single point with band energies (9 atoms, 320 k-points, bands at 100 k-points): 30 s on 4 vCPUs (AMD EPYC).", "r²SCAN single point with band energies, 2 runs (9 atoms, 320 k-points): 16 s (bands at 243 k-points) and 27 s (bands at 320 k-points) on 16 vCPUs (AMD EPYC).", "BoltzTraP2, band interpolation and Boltzmann transport, 2 runs (9 atoms, 5 bands): 4 s (100 irreducible k-points) and 4 s (243 irreducible k-points) on 4 vCPUs (AMD EPYC).", "Together these used 14 vCPU-minutes."]}}